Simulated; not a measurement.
{"material": "amorphous P₀.₇Si₀.₃O₂.₃₅ on Ge", "family": "amorphous insulators on silicon, germanium and other cubic channels", "design": {"channel": "Ge", "host": "P", "guest": "Si", "share": 0.3, "nitrogen": 0}, "what": "band alignment of amorphous P₀.₇Si₀.₃O₂.₃₅ and Ge(001), as the mean of 10 stacks", "method": "A stack is periodic, with two abrupt interfaces on Ge(001), and has no native oxide, interlayer, hydrogen or fixed charge. The insulator has just enough extra anions to take the electrons of the faces' cut bonds. The insulator was melted and quenched between the faces by the learned potential PET-MAD, with every mass set to 25 u, under restraints that keep the channel whole, its back bonds free of anions, the anions apart and the film unpolarised. Then r²SCAN relaxed it for up to about eight steps at one k-point, with the channel's inner planes held, and lined up the two sides by the potentials at their atoms. The insulator's edges are medians over 5 cells of the glass alone, which PET-MAD quenched and r²SCAN relaxed. They are from PBE0 with 1/ε∞ of exact exchange, in one snapshot of PET-MAD's zero-point and 300 K vibrations. The channel's edges are HSE06's at r²SCAN's lattice, with the valence edge raised as spin–orbit coupling raises r²SCAN's. The code is our DFT code, but for the channel's lattice and spin–orbit shift and the glass's ε∞, which are VASP's. The optical permittivity is from r²SCAN in VASP.", "check_against_measurements": {"summary": "This method failed its check, against internal photoemission from one group on 12 channels and photoemission from seven groups on silicon. Between channels, a change in the insulator's conduction edge over the channel's valence edge was 0.68 eV off (root mean square), where 0.5 was allowed and predicting no change gives 0.70. A change of insulator was 0.69 eV off for electrons, against 0.64, and 0.87 for holes, against 0.92. Without silica, both were about twice as far off as predicting no change. Against internal photoemission, the conduction edges of insulators other than silica lay 0.5 eV too low on silicon, on average, and 0.5 eV too high on germanium. Barriers for holes were 0.7 eV too high on average, and Al₂O₃'s and HfO₂'s on silicon 0.9 to 2.3 eV too high. Nine of the alloy channels weren't compared, SiGe among them. The channel's gap, which the barrier for electrons subtracts, is unchecked, as are the density, the permittivity and the bonds.", "properties": {}}, "caveats": ["The potential feels no long-range field, and it sets where the ions near the interface end up, and so the interface's dipole. Melting eight pairs again in r²SCAN moved their mean barriers by up to 0.7 eV, and the standard errors leave that out.", "A stack has a gap if r²SCAN gives it over 0.3 eV at its one k-point. The others are averaged in, and the mean is unsound if they are the majority.", "By our own rule, a cell is partly crystallised if its cations' strongest Bragg peak is over half a perfect crystal's. Glassy ones have 0.15 to 0.4 of it, and some lie between.", "The hybrid's gaps of these glasses can miss those of real films by about 2 eV either way. Silica's is 9.9 eV against a measured 8.9 (Afanas'ev and Stesmans, 2000)."], "percent_of_stacks_with_a_gap": 30.0, "channel_gap_ev": 0.618, "values": {"electron_barrier_ev": null, "hole_barrier_ev": null, "insulator_gap_ev": 9.711, "density_g_cm3": 1.936, "optical_permittivity": 1.97}, "standard_errors_of_sampling": {"electron_barrier_ev": 0.204, "hole_barrier_ev": 0.252, "insulator_gap_ev": 0.262, "density_g_cm3": 0.071, "optical_permittivity": 0.047}, "standard_deviation_between_stacks_ev": 0.538, "with_the_glass_edges_from": {"r2scan": {"electron_barrier_ev": null, "hole_barrier_ev": null}, "hse06": {"electron_barrier_ev": null, "hole_barrier_ev": null}, "dielectric_dependent_pbe0_at_rest": {"electron_barrier_ev": null, "hole_barrier_ev": null}}, "partly_crystallised_but_counted_with_the_rest": {"stacks": "0 of 10", "cells_of_the_glass": "0 of 5"}, "definitions": "The barrier for holes is the channel's valence edge less the insulator's, and that for electrons is the insulator's conduction edge less the channel's. By our own rule, the glass's valence edge passes over one filled level for every 20 anions, which in oxides usually puts it 0.2 to 0.7 eV under the highest, and with nitrogen can put it further. Its conduction edge passes over up to as many empty levels that are spread over fewer than ten atoms.", "notes_on_the_results": {"why_null": "Most of this design's stacks have no gap, so charge can cross their interfaces and pin the line-up. The mean barriers are left null, as are those of each stack with no gap."}, "run_times": ["r²SCAN and HSE06 on the channel's crystal in our DFT code (8 atoms): 44 s on 16 vCPUs (Intel Xeon).", "melt, quench and vibrations of the glass with PET-MAD, 6 runs (114 atoms): 2,326 to 2,442 s each on 4 vCPUs (AMD EPYC).", "r²SCAN relaxation of the glass in our DFT code, 5 runs (114 atoms): 423 to 877 s each on 16 vCPUs (AMD EPYC, Intel Xeon).", "levels of the glass in our DFT code, once with HSE06 and twice with dielectric-dependent PBE0, 5 runs (114 atoms): 280 to 1,039 s each on 16 vCPUs (AMD EPYC, Intel Xeon).", "r²SCAN relaxation of the glass in our DFT code, with no result: 3,830 s on 16 vCPUs (AMD EPYC).", "melt and quench of the insulator on the channel with PET-MAD, 10 runs (238 atoms): 823 to 1,501 s each on 16 vCPUs (AMD EPYC, Intel Xeon).", "r²SCAN relaxation of the stack in our DFT code, 10 runs (238 atoms): 347 to 619 s each on 16 vCPUs (AMD EPYC, Intel Xeon)."]}